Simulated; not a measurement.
{"formula": "CaLa2PdPt2Sn3", "space_group": "Amm2", "property": "relaxed structure and formation energy", "method": {"name": "r²SCAN", "program": "our DFT code", "known_error": "On alloys and other crystals with few anions or none in our tests, it missed measured formation enthalpies by 0.05 eV per atom and volumes by 1.5% on average. Its competing phases and elements may have used any of our builds. Put on one zero, their energies agreed within 0.13 meV per atom in nine of ten, but about one magnetic run in fifty ended in another state."}, "notes": ["A learned potential took the relaxation's first steps, and DFT finished it. No distortion of lower symmetry was looked for, except any that an order of spins or orbitals brings, so the crystal may be unstable against one.", "The values with spin–orbit coupling rest on a further run, with no atom moved. All the others leave it out. In our tests on six compounds, our DFT code and VASP differed by 0.01 eV per atom on average in the coupling's effect on the formation energy.", "The hull is built from a list of measured and predicted phases of these elements, in the same method. Most of those were relaxed by a learned potential and then loosely by DFT, which in a few left the potential's cell as it was.", "In our tests the cohesive energies of 22 transition metals missed by 0.4 eV per atom on average, and a compound carries its elements' errors in proportion.", "The states at the Fermi level are averaged over about 0.1 eV.", "A label such as Sn1 counts that element's sites, in the structure's order.", "Our list of phases has no other structure of this formula, so none was compared.", "r²SCAN puts grey tin, the reference for Sn, about 0.1 eV per atom too far below white tin, the metal (against the real difference in Mehl et al., arXiv:2010.07168). So a metal's formation energy can be about 0.1 eV too high for each Sn atom, as our fit to measured intermetallics also finds, with a wide scatter. That changes its energy above the hull only where elemental Sn is a competing phase."], "values": {"formation_energy_eV_per_atom": -1.049, "energy_above_hull_meV_per_atom": 7, "cohesive_energy_eV_per_atom": 4.96, "band_gap_eV": 0.0, "states_at_fermi_level_per_eV_per_atom": 0.35, "unenhanced_sommerfeld_coefficient_mJ_per_K2_per_mol_of_atoms": 0.83, "density_g_per_cm3": 9.26, "volume_Å3_per_atom": 23.33, "magnetic_order": "none", "formation_energy_with_spin_orbit_eV_per_atom": -1.032, "band_gap_with_spin_orbit_eV": 0.0, "states_at_fermi_level_with_spin_orbit_per_eV_per_atom": 0.36, "dimensions_of_bonding": 3, "is_polar": true, "nearest_neighbours_Å": {"Pd–Sn": 2.81, "Pt–Sn": 2.88, "La–Pt": 3.06, "Ca–Pd": 3.11}, "neighbours": {"Ca": "1 Pd at 3.11 Å, 4 Pt at 3.14 Å and 6 Sn (2 at 3.28 and 4 at 3.39 Å)", "La": "4 Pt (2 at 3.06 and 2 at 3.11 Å), 1 Pd at 3.18 Å, 6 Sn (2 at 3.31, 2 at 3.48 and 2 at 3.51 Å), 2 La at 3.94 Å and 2 Ca at 3.95 and 3.98 Å", "Pd": "6 Sn (4 at 2.81 and 2 at 2.86 Å), 1 Ca at 3.11 Å and 2 La at 3.18 Å", "Pt": "3 Sn (1 at 2.88, 1 at 2.91 and 1 at 2.94 Å), 4 La (2 at 3.06 and 2 at 3.11 Å) and 2 Ca at 3.14 Å", "Sn1": "2 Pd at 2.86 Å, 2 Pt at 2.88 Å, 2 Ca at 3.28 Å, 2 Sn at 3.33 Å and 4 La at 3.48 Å", "Sn2": "2 Pd at 2.81 Å, 2 Pt at 2.91 and 2.94 Å, 2 Sn at 3.20 and 3.33 Å, 4 La (2 at 3.31 and 2 at 3.51 Å) and 2 Ca at 3.39 Å"}, "lowest_mixture_of_other_formulas": [{"formula": "La3PdPt2Sn3", "space_group": "P-62m", "share_of_atoms": 0.667, "formation_energy_eV_per_atom": -1.11, "structure_is_from": "OQMD"}, {"formula": "CaPtSn", "space_group": "Pnma", "share_of_atoms": 0.222, "formation_energy_eV_per_atom": -1.0, "structure_is_from": "the Materials Project"}, {"formula": "CaPdSn", "space_group": "Pnma", "share_of_atoms": 0.111, "formation_energy_eV_per_atom": -0.843, "structure_is_from": "the Materials Project"}], "energy_above_that_mixture_meV_per_atom": 7}, "structure": {"cell": {"a": 4.194, "b": 13.211, "c": 7.578}, "sites": [["Ca", "2a", 0, 0, 0], ["La", "4d", 0, 0.2088, 0.3793], ["Pd", "2a", 0, 0, 0.5893], ["Pt", "4e", 0.5, 0.1685, 0.0931], ["Sn", "2b", 0.5, 0, 0.3332], ["Sn", "4e", 0.5, 0.121, 0.7185]], "relaxed_in": "r²SCAN", "before_relaxation": {"source": "a calculated one from the Open Quantum Materials Database", "space_group": "Amm2", "cell": {"a": 4.197, "b": 13.282, "c": 7.638}, "sites": [["Ca", "2a", 0, 0, 0], ["La", "4d", 0, 0.208, 0.3825], ["Pd", "2a", 0, 0, 0.5904], ["Pt", "4e", 0.5, 0.1693, 0.095], ["Sn", "2b", 0.5, 0, 0.3336], ["Sn", "4e", 0.5, 0.122, 0.7209]]}}, "notes_on_the_results": {"notes": ["The formation energy is relative to fcc Ca, double hcp La, fcc Pd (ferromagnetic in r²SCAN, unlike the real metal; the moments lower that metal by about 10 meV per Pd atom), fcc Pt and grey Sn.", "No lower state came from starting with parallel or opposed spins."]}, "run_times": {"relaxation_and_ground_state": ["The learned potential PET-MAD, first guess at the structure, which DFT may not use (9 atoms): 9 s on 4 vCPUs (AMD EPYC).", "Our DFT code, r²SCAN single point, 7 runs (9 atoms): from 19 s (168 k-points, light settings) to 44 s (480 k-points) on 4 vCPUs (AMD EPYC), summing to 3.2 min.", "Our DFT code, r²SCAN single point, 5 runs (spin-polarised, light settings): from 16 s (9 atoms, 168 k-points) to 29 s (18 atoms, 84 k-points) on 16 vCPUs (AMD EPYC), summing to 1.8 min.", "Our DFT code, r²SCAN relaxation (9 atoms, 180 k-points, 5 steps): 16 s on 16 vCPUs (AMD EPYC).", "Our DFT code, r²SCAN single point with band energies (9 atoms, 224 k-points, bands at 197 k-points): 15 s on 16 vCPUs (AMD EPYC).", "Our DFT code, r²SCAN single point with density of states (9 atoms, 96 k-points, 768-point k-mesh for the density of states): 25 s on 16 vCPUs (AMD EPYC).", "Our DFT code, r²SCAN+SOC single point with density of states (9 atoms, 96 k-points, 768-point k-mesh for the density of states): 42 s on 16 vCPUs (AMD EPYC).", "Together these used 69 vCPU-minutes."]}}